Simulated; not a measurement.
{"formula": "TaRhGa", "space_group": "P-62m", "property": "electric field gradients and quadrupole couplings", "method": {"name": "r²SCAN", "program": "dft", "known_error": "In our tests on 74 crystals, 83 quadrupole couplings of various elements lay typically 10% from the measured ones, and within 25% four times in five, though small ones can be far off."}, "notes": ["The gradients are for atoms at rest. Vzz is the tensor's principal value of largest size. A coupling is the size of eQVzz/h, for the isotope's tabulated quadrupole moment Q (Stone, IAEA, INDC(NDS)-0833, 2021). A site's number counts its element's sites in the structure's order.", "Spin–orbit coupling is left out, which can move the gradients at and beside Ta. In our tests it moved some heavy elements' by next to nothing, and Bi's in Bi₂Se₃ by over half."], "caution": "Some of these results are doubtful; see the notes after them.", "structure": {"cell": {"a": 7.398, "c": 2.886}, "sites": [["Ta", "3f", 0.3659, 0, 0], ["Rh", "1a", 0, 0, 0], ["Rh", "2d", "1/3", "2/3", 0.5], ["Ga", "3g", 0.7042, 0, 0.5]], "relaxed_in": "r²SCAN", "starting_structure": "a calculated one, made by putting other elements into a structure from the Materials Project or the Crystallography Open Database and relaxing it with the learned potential PET-OMat"}, "values": {"sites": {"Ta": {"Vzz_1e21_V_per_m2": -14.6, "asymmetry": 0.88, "isotope": "181Ta", "quadrupole_coupling_size_MHz": 1118, "highest_NQR_line_MHz": 220}, "Rh1": {"Vzz_1e21_V_per_m2": 4.4, "asymmetry": 0.0}, "Rh2": {"Vzz_1e21_V_per_m2": 4.78, "asymmetry": 0.0}, "Ga": {"Vzz_1e21_V_per_m2": 6.06, "asymmetry": 0.27, "Vzz_axis": "along c (towards a neighbouring Ga)", "isotope": "69Ga", "quadrupole_coupling_size_MHz": 25.1, "highest_NQR_line_MHz": 12.7}}}, "ground_state": {"method": "r²SCAN", "program": "dft", "energy_above_hull_meV_per_atom": 27, "magnetic_order": "none"}, "notes_on_the_results": {"notes": ["By Löwdin's projections, Ga's p orbital along the axis of Vzz holds 0.74 electrons, and the two across it 0.90 each on average. These counts move charge from anions to cations, so they compare only between sites with like neighbours, and to about 0.03 electron. In our tests an imbalance of under 0.2 electron followed the gradient poorly.", "At Ta, Rh1 and Rh2, a coarser mesh of k-points may change the gradient by up to a quarter, or by 0.04 × 10²¹ V/m² where it is small.", "Where the asymmetry is near 1, Vzz's sign and axis say little."]}, "run_times": {"this_property": ["r²SCAN single point with electric field gradients (9 atoms, 3,388 k-points): 17 s on 16 vCPUs (AMD EPYC).", "r²SCAN single point with electric field gradients (9 atoms, 1,782 k-points): 48 s on 4 vCPUs (AMD EPYC).", "r²SCAN single point (9 atoms, 833 k-points): 32 s on 4 vCPUs (AMD EPYC).", "Together these used 9.9 vCPU-minutes."]}}